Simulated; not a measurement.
{"formula": "CsAgBi2O4", "space_group": "C2/m", "property": "electric field gradients and quadrupole couplings", "method": {"name": "r²SCAN+rVV10", "program": "dft", "known_error": "In our tests on 74 crystals, 83 quadrupole couplings of various elements lay typically 10% from the measured ones, and within 25% four times in five, though small ones can be far off."}, "notes": ["The gradients are for atoms at rest. Vzz is the tensor's principal value of largest size. A coupling is the size of eQVzz/h, for the isotope's tabulated quadrupole moment Q (Stone, IAEA, INDC(NDS)-0833, 2021, and for Bi arXiv:2503.19488). A site's number counts its element's sites in the structure's order. The gradients are calculated with harder PAW data than usual, which can change the gradients at elements other than Bi by about a tenth.", "Spin–orbit coupling is left out, which can move the gradients at and beside Bi. In our tests it moved some heavy elements' by next to nothing, and Bi's in Bi₂Se₃ by over half.", "The remaining notes are on the crystal's structure and ground state.", "r²SCAN+rVV10 puts Cu's and Ag's filled d levels too high, so such a compound's gap is typically 0.8 to 1.5 eV too narrow, and can close.", "With spin–orbit coupling a gap in r²SCAN+rVV10 is usually too narrow, so it needn't be nearer the real one than the gap without."], "values": {"sites": {"Cs": {"Vzz_1e21_V_per_m2": -22.1, "asymmetry": 0.03, "isotope": "133Cs", "quadrupole_coupling_size_MHz": 1.83, "highest_NQR_line_MHz": 0.392}, "Ag": {"Vzz_1e21_V_per_m2": -27.2, "asymmetry": 0.04}, "Bi": {"Vzz_1e21_V_per_m2": -64.5, "asymmetry": 0.3, "Vzz_axis": "towards a neighbouring O", "isotope": "209Bi", "quadrupole_coupling_size_MHz": 658, "highest_NQR_line_MHz": 109}, "O1": {"Vzz_1e21_V_per_m2": 6.56, "asymmetry": 0.59, "isotope": "17O", "quadrupole_coupling_size_MHz": 4.06, "highest_NQR_line_MHz": 1.15}, "O2": {"Vzz_1e21_V_per_m2": -6.61, "asymmetry": 0.47, "isotope": "17O", "quadrupole_coupling_size_MHz": 4.09, "highest_NQR_line_MHz": 1.18}}}, "structure": {"cell": {"a": 15.28, "b": 3.526, "c": 6.43, "beta": 101.59}, "sites": [["Cs", "2a", 0, 0, 0], ["Ag", "2d", 0, 0.5, 0.5], ["Bi", "4i", 0.2073, 0, 0.7654], ["O", "4i", 0.1989, 0, 0.0888], ["O", "4i", 0.3921, 0, 0.2576]], "relaxed_in": "r²SCAN+rVV10", "starting_structure": "a calculated one, made by putting other elements into a structure from the Materials Project or the Crystallography Open Database and relaxing it with the learned potential PET-OMat"}, "ground_state": {"method": "r²SCAN+rVV10", "program": "dft", "energy_above_hull_meV_per_atom": 62, "magnetic_order": "none"}, "notes_on_the_results": {"notes": ["By Löwdin's projections, Bi's p orbital along the axis of Vzz holds 0.75 electrons, and the two across it 0.54 each on average. These counts move charge from anions to cations, so they compare only between sites with like neighbours, and to about 0.03 electron. In our tests such counts followed large changes of a gradient, but not always those of about 10%."]}, "run_times": {"this_property": ["r²SCAN+rVV10 single point with electric field gradients (8 atoms, 240 k-points, 800 eV cutoff): 71 s on 4 vCPUs (Intel Xeon).", "r²SCAN+rVV10 single point (8 atoms, 240 k-points): 45 s on 4 vCPUs (Intel Xeon).", "Together these used 7.7 vCPU-minutes."]}}